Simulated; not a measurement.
{"material": "amorphous Al₀.₆Si₀.₄O₁.₀₃N₀.₄₄ on GaN", "family": "amorphous insulators on GaN and silicon carbide", "design": {"channel": "GaN", "host": "Al", "guest": "Si", "share": 0.4, "nitrogen": 0.3}, "what": "one cell of amorphous Al₀.₆Si₀.₄O₁.₀₃N₀.₄₄", "formula": "Al30N22O52Si20", "method": "Quenched from the melt with the learned potential PET-MAD, which also gave the vibrations, and relaxed with its cell in r²SCAN (our DFT code). The gap with vibrations is from one snapshot, so its difference from the gap at rest is noisy. A gap is at Γ. It passes over one filled level for every 20 anions, and up to as many empty ones that are spread over fewer than ten atoms. The optical permittivity is from r²SCAN in VASP.", "check_against_measurements": {"summary": "Barriers for holes were compared with 18 photoemission values from three groups, mostly of simple oxides on GaN. A change of insulator within one group's values was 0.63 eV off, against 1.03 eV for predicting no change, but among the metal oxides alone it was hardly better than predicting no change. Barriers for electrons failed the same check (1.6 eV off, no better than no change), and oxynitrides, the interface's own dipole and the other properties are unchecked.", "properties": {"barrier for holes": {"bar": "missed, with an error in a change of 0.63 eV, where 0.5 was allowed and predicting no change gives 1.03", "least_change_taken_as_resolved": "0.65 eV"}}, "failed": {"barrier for electrons": "an error in a change of 1.63 eV, against a bar of 0.50 and 1.60 for predicting no change"}}, "known_limit": "Against 12 measured cases on GaN and SiC, ten of this method's conduction edges were within about 0.8 eV, as often high as low. MgO's was about 3 eV too low, and that of an oxide of Al and Ti 1.5 eV too high. So a change in the barrier for electrons between insulators was no better than predicting none.", "caveats": ["By our own rule, a cell is partly crystallised if its cations' strongest Bragg peak is over half a perfect crystal's. Glassy ones have 0.15 to 0.4 of it, and some lie between.", "The hybrid's gaps of these glasses can miss those of real films by about 2 eV either way. Silica's is 9.9 eV against a measured 8.9 (Afanas'ev and Stesmans, 2000), and MgO's barriers on GaN are 2.3 eV for holes and 0.1 for electrons, against a measured 1.2 and 2.8 (Supardan and colleagues, 2019)."], "quench_ps": 13.8, "partly_crystallised": false, "density_g_cm3": 2.746, "optical_permittivity_zz": 2.885, "gap_ev": {"r2scan": 3.426, "hse06": 4.34, "dielectric_dependent_pbe0": 5.937, "dielectric_dependent_pbe0_with_vibrations": 5.649}, "cations": {"Al": {"anions_around": 4.3, "median_bond_angstrom": 1.84}, "Si": {"anions_around": 4.0, "median_bond_angstrom": 1.671}}, "largest_force_left_ev_angstrom": 0.058, "structure_from_learned_potential": {"lattice_angstrom": [[11.541, 0.0, 0.0], [0.0, 11.541, 0.0], [0.0, 0.0, 11.541]], "sites_fractional": [["O", 0.3932, 0.3475, 0.0894], ["Si", 0.1649, 0.8241, 0.6664], ["N", 0.1971, 0.5509, 0.4501], ["Si", 0.6751, 0.9089, 0.0807], ["Si", 0.0391, 0.9645, 0.8411], ["Al", 0.6962, 0.6643, 0.4299], ["Al", 0.5474, 0.8756, 0.2934], ["O", 0.8511, 0.3094, 0.0955], ["O", 0.2984, 0.6127, 0.2262], ["O", 0.3451, 0.12, 0.5442], ["Al", 0.3869, 0.4824, 0.1802], ["Al", 0.1301, 0.2493, 0.6365], ["Si", 0.6779, 0.8383, 0.8846], ["Si", 0.6404, 0.0048, 0.7064], ["O", 0.8617, 0.6581, 0.4099], ["O", 0.6294, 0.8081, 0.4265], ["Al", 0.8791, 0.5756, 0.5437], ["O", 0.7427, 0.0254, 0.1191], ["Al", 0.6944, 0.6138, 0.7358], ["O", 0.2122, 0.3877, 0.1768], ["O", 0.405, 0.8357, 0.2542], ["Al", 0.9229, 0.804, 0.0207], ["Al", 0.2957, 0.5271, 0.9198], ["Si", 0.0996, 0.8613, 0.398], ["Al", 0.869, 0.0006, 0.3916], ["Al", 0.493, 0.1716, 0.563], ["Al", 0.5052, 0.4056, 0.4613], ["Si", 0.3408, 0.8695, 0.3753], ["O", 0.3856, 0.5706, 0.0408], ["O", 0.9929, 0.437, 0.2243], ["O", 0.4557, 0.2452, 0.7032], ["O", 0.2194, 0.6564, 0.9416], ["Al", 0.8292, 0.0453, 0.8505], ["N", 0.7619, 0.8007, 0.0049], ["O", 0.2331, 0.3489, 0.5725], ["O", 0.6476, 0.8196, 0.1876], ["O", 0.8915, 0.9799, 0.5405], ["Al", 0.9524, 0.74, 0.3074], ["N", 0.5226, 0.9039, 0.6749], ["N", 0.5719, 0.3179, 0.9253], ["N", 0.2513, 0.9412, 0.649], ["O", 0.8959, 0.7429, 0.1661], ["Al", 0.3323, 0.3369, 0.6989], ["Al", 0.3785, 0.9638, 0.7353], ["Si", 0.2324, 0.6536, 0.3504], ["Al", 0.7502, 0.6984, 0.146], ["N", 0.7632, 0.106, 0.3453], ["Si", 0.4974, 0.775, 0.747], ["O", 0.8205, 0.1806, 0.9121], ["O", 0.7406, 0.6373, 0.5918], ["O", 0.9573, 0.6669, 0.9291], ["N", 0.0983, 0.1129, 0.5642], ["O", 0.3603, 0.4812, 0.7844], ["O", 0.8616, 0.4271, 0.547], ["O", 0.6914, 0.6325, 0.2684], ["Al", 0.2539, 0.1325, 0.8789], ["O", 0.6224, 0.2207, 0.168], ["Si", 0.8707, 0.3274, 0.6431], ["Al", 0.1291, 0.634, 0.5688], ["Si", 0.2287, 0.0375, 0.5357], ["O", 0.7566, 0.5341, 0.8528], ["N", 0.5795, 0.2702, 0.4763], ["O", 0.2131, 0.6919, 0.6827], ["O", 0.823, 0.5356, 0.0898], ["O", 0.0801, 0.8144, 0.0213], ["O", 0.5658, 0.018, 0.2505], ["Al", 0.5507, 0.3218, 0.0834], ["O", 0.3691, 0.4099, 0.3713], ["O", 0.2442, 0.1938, 0.0296], ["O", 0.0326, 0.2204, 0.9632], ["N", 0.6279, 0.0579, 0.5665], ["O", 0.6306, 0.1147, 0.7902], ["O", 0.4498, 0.9346, 0.4345], ["Si", 0.176, 0.9208, 0.04], ["O", 0.3931, 0.8301, 0.8274], ["N", 0.1977, 0.411, 0.9478], ["N", 0.3069, 0.8582, 0.0446], ["Al", 0.6477, 0.4896, 0.2861], ["Al", 0.5686, 0.9163, 0.5203], ["O", 0.5867, 0.4992, 0.7327], ["N", 0.9685, 0.8947, 0.3445], ["Al", 0.8773, 0.5388, 0.9425], ["O", 0.5412, 0.451, 0.1874], ["O", 0.424, 0.4468, 0.5878], ["N", 0.15, 0.0183, 0.9216], ["O", 0.9441, 0.4009, 0.9134], ["Si", 0.0951, 0.3413, 0.2459], ["Al", 0.0906, 0.3323, 0.8557], ["Al", 0.4213, 0.9249, 0.9565], ["O", 0.5966, 0.5266, 0.4262], ["Si", 0.4569, 0.5319, 0.6915], ["Al", 0.0956, 0.7235, 0.8892], ["Al", 0.7146, 0.1774, 0.4841], ["Al", 0.1053, 0.1333, 0.0774], ["N", 0.0741, 0.8375, 0.7806], ["N", 0.8572, 0.196, 0.5792], ["N", 0.1151, 0.7343, 0.3174], ["Si", 0.8603, 0.4237, 0.1773], ["Al", 0.5139, 0.192, 0.8407], ["O", 0.0988, 0.7998, 0.5372], ["N", 0.7425, 0.9293, 0.7846], ["Al", 0.3053, 0.7014, 0.0776], ["N", 0.3977, 0.066, 0.8628], ["N", 0.2191, 0.9526, 0.4075], ["O", 0.4519, 0.6686, 0.6657], ["O", 0.7714, 0.4091, 0.2797], ["O", 0.9631, 0.0551, 0.752], ["Al", 0.6673, 0.3978, 0.828], ["Si", 0.9007, 0.2736, 0.9716], ["O", 0.9991, 0.5979, 0.6251], ["O", 0.7726, 0.3402, 0.7404], ["O", 0.3174, 0.7391, 0.4266], ["Si", 0.9537, 0.0867, 0.6018], ["O", 0.1412, 0.3353, 0.3776], ["O", 0.129, 0.0005, 0.1437], ["Si", 0.2416, 0.4129, 0.4409], ["Si", 0.6742, 0.1038, 0.2256], ["Si", 0.2578, 0.3328, 0.0522], ["O", 0.0093, 0.3226, 0.7059], ["N", 0.5767, 0.9113, 0.973], ["O", 0.062, 0.2191, 0.1938], ["O", 0.9278, 0.9495, 0.9337], ["N", 0.6171, 0.7272, 0.8116], ["N", 0.2135, 0.2488, 0.7747]]}, "structure_after_r2scan": {"lattice_angstrom": [[11.542, 0.18, 0.065], [0.18, 11.6, 0.363], [0.065, 0.363, 11.356]], "sites_fractional": [["O", 0.3928, 0.3351, 0.1004], ["Si", 0.1574, 0.8351, 0.6661], ["N", 0.1978, 0.5644, 0.4587], ["Si", 0.6748, 0.8975, 0.0722], ["Si", 0.0334, 0.9734, 0.8416], ["Al", 0.6949, 0.6587, 0.4283], ["Al", 0.5539, 0.8573, 0.292], ["O", 0.8419, 0.3065, 0.097], ["O", 0.2938, 0.6129, 0.2254], ["O", 0.3456, 0.1253, 0.5453], ["Al", 0.3821, 0.4702, 0.1911], ["Al", 0.1353, 0.2531, 0.6402], ["Si", 0.6828, 0.8341, 0.8742], ["Si", 0.6445, 0.0029, 0.6971], ["O", 0.8629, 0.6678, 0.4088], ["O", 0.6203, 0.7975, 0.428], ["Al", 0.8832, 0.5819, 0.5442], ["O", 0.724, 0.0101, 0.1297], ["Al", 0.6918, 0.6086, 0.7363], ["O", 0.2113, 0.3772, 0.1823], ["O", 0.4103, 0.8745, 0.2518], ["Al", 0.9267, 0.8016, 0.0117], ["Al", 0.2916, 0.5196, 0.9222], ["Si", 0.0984, 0.8721, 0.3892], ["Al", 0.8773, 0.0131, 0.393], ["Al", 0.493, 0.1789, 0.5572], ["Al", 0.499, 0.4157, 0.4607], ["Si", 0.3399, 0.8844, 0.3752], ["O", 0.3796, 0.5562, 0.043], ["O", 0.9894, 0.4245, 0.2192], ["O", 0.46, 0.2456, 0.7007], ["O", 0.2145, 0.6489, 0.9397], ["Al", 0.8148, 0.0542, 0.8434], ["N", 0.7654, 0.7938, 0.999], ["O", 0.2386, 0.3548, 0.5765], ["O", 0.6404, 0.806, 0.1798], ["O", 0.9098, 0.991, 0.5415], ["Al", 0.9531, 0.752, 0.3047], ["N", 0.529, 0.9117, 0.668], ["N", 0.5719, 0.3046, 0.9272], ["N", 0.2509, 0.9422, 0.6457], ["O", 0.8997, 0.7415, 0.1629], ["Al", 0.3353, 0.3403, 0.7041], ["Al", 0.3805, 0.9698, 0.7249], ["Si", 0.2323, 0.6648, 0.3475], ["Al", 0.7613, 0.6854, 0.14], ["N", 0.7766, 0.1232, 0.3402], ["Si", 0.5012, 0.7796, 0.7386], ["O", 0.8215, 0.1825, 0.9151], ["O", 0.7386, 0.6286, 0.5894], ["O", 0.96, 0.6631, 0.9198], ["N", 0.1027, 0.1261, 0.5635], ["O", 0.3566, 0.4816, 0.7844], ["O", 0.8754, 0.4353, 0.5368], ["O", 0.7007, 0.6222, 0.2674], ["Al", 0.2564, 0.1275, 0.8842], ["O", 0.5993, 0.1945, 0.1779], ["Si", 0.8733, 0.3322, 0.637], ["Al", 0.125, 0.6439, 0.5767], ["Si", 0.229, 0.0447, 0.5307], ["O", 0.7553, 0.5249, 0.8564], ["N", 0.5767, 0.2811, 0.4662], ["O", 0.1937, 0.6966, 0.7036], ["O", 0.8248, 0.5343, 0.0885], ["O", 0.0816, 0.8083, 0.0109], ["O", 0.5965, 0.9967, 0.3212], ["Al", 0.5467, 0.3099, 0.0884], ["O", 0.3627, 0.4209, 0.3669], ["O", 0.246, 0.1827, 0.0403], ["O", 0.0328, 0.2136, 0.9814], ["N", 0.6313, 0.0696, 0.5582], ["O", 0.6453, 0.1097, 0.7878], ["O", 0.4297, 0.9314, 0.463], ["Si", 0.1749, 0.9111, 0.0333], ["O", 0.396, 0.83, 0.8212], ["N", 0.1978, 0.4019, 0.9511], ["N", 0.3069, 0.8449, 0.0415], ["Al", 0.6459, 0.4841, 0.2873], ["Al", 0.5734, 0.9392, 0.4925], ["O", 0.5818, 0.5005, 0.7383], ["N", 0.9644, 0.9038, 0.3374], ["Al", 0.8813, 0.5365, 0.937], ["O", 0.5408, 0.4409, 0.1905], ["O", 0.423, 0.4569, 0.588], ["N", 0.1519, 0.014, 0.9134], ["O", 0.9472, 0.396, 0.9139], ["Si", 0.0954, 0.3349, 0.2563], ["Al", 0.0924, 0.3286, 0.8619], ["Al", 0.4215, 0.9144, 0.951], ["O", 0.5907, 0.5313, 0.4242], ["Si", 0.4538, 0.5378, 0.6912], ["Al", 0.0969, 0.7205, 0.8685], ["Al", 0.7175, 0.1924, 0.476], ["Al", 0.1088, 0.1282, 0.1007], ["N", 0.06, 0.8515, 0.774], ["N", 0.8561, 0.2067, 0.5717], ["N", 0.1154, 0.7478, 0.3126], ["Si", 0.8566, 0.4155, 0.1785], ["Al", 0.5209, 0.1832, 0.8403], ["O", 0.103, 0.8045, 0.5341], ["N", 0.7511, 0.9262, 0.7745], ["Al", 0.2958, 0.6882, 0.07], ["N", 0.4013, 0.0618, 0.859], ["N", 0.2131, 0.9652, 0.4017], ["O", 0.4503, 0.6754, 0.664], ["O", 0.7685, 0.3981, 0.2843], ["O", 0.9577, 0.0706, 0.7517], ["Al", 0.6671, 0.3916, 0.83], ["Si", 0.9003, 0.2684, 0.9764], ["O", 0.996, 0.6025, 0.634], ["O", 0.7703, 0.3468, 0.7313], ["O", 0.3206, 0.7468, 0.4123], ["Si", 0.9583, 0.1006, 0.5997], ["O", 0.1359, 0.3514, 0.3889], ["O", 0.1283, 0.9844, 0.1414], ["Si", 0.2367, 0.4262, 0.4448], ["Si", 0.6758, 0.0912, 0.2415], ["Si", 0.2599, 0.3211, 0.0595], ["O", 0.0085, 0.3199, 0.7057], ["N", 0.5792, 0.907, 0.9623], ["O", 0.072, 0.2069, 0.222], ["O", 0.9216, 0.9549, 0.9357], ["N", 0.6202, 0.7262, 0.807], ["N", 0.2162, 0.2503, 0.7804]]}, "run_times": ["r²SCAN and HSE06 on the channel's crystal in our DFT code (4 atoms): 11 s on 16 vCPUs (Intel Xeon).", "melt, quench and vibrations of the glass with PET-MAD, 6 runs (124 atoms): 3,126 to 3,215 s each on 4 vCPUs (AMD EPYC).", "r²SCAN relaxation of the glass in our DFT code, 6 runs (124 atoms): 217 to 723 s each on 16 vCPUs (AMD EPYC).", "levels of the glass in our DFT code, once with HSE06 and twice with dielectric-dependent PBE0, 6 runs (124 atoms): 172 to 326 s each on 16 vCPUs (AMD EPYC, Intel Xeon).", "melt and quench of the insulator on the channel with PET-MAD, 10 runs (312 atoms): 786 to 1,884 s each on 16 vCPUs (AMD EPYC, Intel Xeon).", "r²SCAN relaxation of the stack in our DFT code, 10 runs (402 atoms): 315 to 1,106 s each on 16 vCPUs (AMD EPYC, Intel Xeon)."]}